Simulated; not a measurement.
{"formula": "ZrPd8Al2", "space_group": "C2/m", "property": "relaxed structure and formation energy", "method": {"name": "r²SCAN", "program": "dft", "known_error": "On alloys and other crystals with few anions or none in our tests, it missed measured formation enthalpies by 0.05 eV per atom and volumes by 1.5% on average. Its competing phases and elements may have used any of our builds. Put on one zero, their energies agreed within 0.13 meV per atom in nine of ten, but about one magnetic run in fifty ended in another state."}, "notes": ["A learned potential took the relaxation's first steps, and DFT finished it. No distortion of lower symmetry was looked for, except any that an order of spins or orbitals brings, so the crystal may be unstable against one.", "The hull is built from a list of measured and predicted phases of these elements, in the same method. Most of those were relaxed by a learned potential and then loosely by DFT, which in a few left the potential's cell as it was.", "In our tests the cohesive energies of 22 transition metals missed by 0.4 eV per atom on average, and a compound carries its elements' errors in proportion.", "The states at the Fermi level are averaged over about 0.1 eV.", "A label such as Pd1 counts that element's sites, in the structure's order.", "The formation energy is relative to ω-Zr (lower in r²SCAN than its usual form), fcc Pd (ferromagnetic in r²SCAN, unlike the real metal; the moments lower that metal by about 10 meV per Pd atom) and fcc Al.", "Our list of phases has no other structure of this formula, so none was compared."], "values": {"formation_energy_eV_per_atom": -0.706, "energy_above_hull_meV_per_atom": 70, "cohesive_energy_eV_per_atom": 4.86, "band_gap_eV": 0.0, "states_at_fermi_level_per_eV_per_atom": 0.43, "unenhanced_sommerfeld_coefficient_mJ_per_K2_per_mol_of_atoms": 1.02, "density_g_per_cm3": 9.92, "volume_Å3_per_atom": 15.16, "magnetic_order": "none", "dimensions_of_bonding": 3, "is_polar": false, "nearest_neighbours_Å": {"Pd–Al": 2.5, "Zr–Pd": 2.67}, "neighbours": {"Zr": "12 Pd at 2.67 to 2.90 Å [cuboctahedron]", "Pd1": "3 Al (2 at 2.55 and 1 at 2.78 Å), 9 Pd at 2.75 to 3.18 Å and 1 Zr at 2.82 Å", "Pd2": "3 Al (1 at 2.50 and 2 at 2.85 Å), 1 Zr at 2.67 Å and 8 Pd at 2.72 to 2.84 Å [cuboctahedron]", "Pd3": "3 Al (1 at 2.62 and 2 at 2.64 Å), 7 Pd at 2.77 to 2.94 Å and 2 Zr at 2.90 Å", "Pd4": "1 Al at 2.62 Å, 9 Pd at 2.69 to 2.98 Å and 2 Zr at 2.86 Å [cuboctahedron]", "Al": "10 Pd at 2.50 to 2.85 Å"}, "shortest_distances_of_other_pairs_Å": {"Al–Al": 3.2, "Zr–Al": 3.73}, "lowest_mixture_of_other_formulas": [{"formula": "ZrPd6Al", "space_group": "P4/mmm", "share_of_atoms": 0.727, "formation_energy_eV_per_atom": -0.757, "structure_is_from": "Alexandria"}, {"formula": "Pd2Al", "space_group": "Pnma", "share_of_atoms": 0.273, "formation_energy_eV_per_atom": -0.828, "structure_is_from": "the Materials Project"}], "energy_above_that_mixture_meV_per_atom": 70}, "structure": {"cell": {"a": 13.769, "b": 4.075, "c": 6.367, "beta": 110.98}, "sites": [["Zr", "2a", 0, 0, 0], ["Pd", "4i", 0.1096, 0, 0.4689], ["Pd", "4i", 0.1802, 0, 0.9311], ["Pd", "4i", 0.3469, 0, 0.7843], ["Pd", "4i", 0.4597, 0, 0.2735], ["Al", "4i", 0.2835, 0, 0.3441]], "relaxed_in": "r²SCAN", "before_relaxation": {"source": "a calculated one from the Alexandria database", "space_group": "C2/m", "cell": {"a": 13.915, "b": 4.104, "c": 6.45, "beta": 111.35}, "sites": [["Zr", "2a", 0, 0, 0], ["Pd", "4i", 0.1099, 0, 0.4693], ["Pd", "4i", 0.18, 0, 0.9308], ["Pd", "4i", 0.3463, 0, 0.7828], ["Pd", "4i", 0.4603, 0, 0.2731], ["Al", "4i", 0.2844, 0, 0.3421]]}}, "notes_on_the_results": {"notes": ["No lower state came from starting with parallel spins."]}, "run_times": {"relaxation_and_ground_state": ["The learned potential PET-MAD, first guess at the structure, which DFT may not use (11 atoms): 18 s on 4 vCPUs (Intel Xeon).", "r²SCAN single point, 2 runs (11 atoms): 10 s (192 k-points, light settings) and 13 s (72 k-points, spin-polarised) on 4 vCPUs (Intel Xeon).", "r²SCAN single point, 3 runs (11 atoms): from 10 s to 14 s (both of those: 192 k-points, spin-polarised, light settings) on 16 vCPUs, summing to 36 s.", "r²SCAN relaxation, 2 runs (11 atoms): 18 s (243 k-points, 6 steps) and 26 s (560 k-points, 4 steps) on 16 vCPUs (Intel Xeon).", "r²SCAN single point with band energies (11 atoms, 288 k-points, bands at 348 k-points): 13 s on 16 vCPUs (Intel Xeon).", "Together these used 28 vCPU-minutes."]}}